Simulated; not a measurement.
{"formula": "CoRu3", "space_group": "P6_3/mmc", "property": "phonon-limited electrical resistivity", "method": {"name": "An attempt at harmonic phonons and their coupling to the electrons by linear response in r²SCAN, without spin–orbit coupling, and then at the Boltzmann equation, whose result our own script scales to the converged plasma energy", "program": "dft", "known_error": "In our tests it gave 0.35 to 1.6 times the measured resistivities of 37 compounds, and typically 0.85 times."}, "notes": ["Its metals are perfectly ordered here, and a real alloy of them may not be. The resistivity is the ordered model's. Scattering by disorder is left out, and can far outweigh the phonons', so the disordered alloy's may be many times higher.", "The remaining notes are on the crystal's structure and ground state.", "r²SCAN puts the magnetic metals Cr, Fe and Co too low in energy beside many of their compounds, so one that has been made can seem unstable, most of all where that element is among its competing phases.", "r²SCAN can give a metal moments that are too large, or that the real one lacks, and can choose the wrong order."], "caution": "Some of these results are doubtful; see the notes after them.", "values": {"resistivity_300K_microohm_cm": null}, "structure": {"cell": {"a": 5.31, "c": 4.185}, "sites": [["Co", "2c", "1/3", "2/3", 0.25], ["Ru", "6h", 0.8295, 0.659, 0.25]], "relaxed_in": "r²SCAN", "starting_structure": "a calculated one from the Open Quantum Materials Database"}, "ground_state": {"method": "r²SCAN", "program": "dft", "energy_above_hull_meV_per_atom": 128, "magnetic_order": "antiferromagnetic"}, "notes_on_the_results": {"notes": ["No value is given. The ground state has moments, which a run in PBEsol didn't keep, and this calculation is of the crystal without them.", "The run's numbers follow all the same. They may be far off.", "The DFT code relaxed the crystal again in r²SCAN, where its volume is 1.0% smaller. Linear response gave its harmonic phonons and their coupling to the electrons, on a mesh that stands for a supercell 13 Å wide. The electrons' smearing of 0.4 eV, with which the phonons were calculated, can hide a weak charge-density wave. For the sums over the Fermi surface, the phonons and their coupling were interpolated onto a much denser mesh.", "By the Boltzmann equation, phonons give a perfect crystal 12.2 μΩ cm at 300 K, as the inverse of its mean conductivity. It is 13.6 in the plane of a and b, and 10.0 along c.", "Carriers, in r²SCAN: a plasma energy of 6.63 eV, 0.92 states per eV per atom at the Fermi level, and a root mean square speed of 0.48 × 10⁶ m/s. The plasma energy is a root mean square over directions. It is 6.28 in the plane of a and b, and 7.28 along c.", "Scattering: λ = 0.49, and λ_tr = 0.49 with each collision counted by how much it turns the current. Half of λ_tr comes from phonons under 23.9 meV. The lifetime, by Drude's formula, is 9.13 fs.", "In μΩ cm, the resistivity is 1207 λ_tr over the square of the plasma energy in eV, times 0.93 for how fully 300 K excites the phonons, and times 0.98 for the rest: the current favours the states that scatter least, and the bands change within kT of the Fermi level. With only the temperature and the phonons' excitation changed, as in Ziman's formula, it rises by 0.381% per K at 300 K, and falls to 1.34 μΩ cm at 77 K, where that formula errs high. Half of the resistivity at 77 K comes from phonons under 20.6 meV.", "The mean free path, weighted by the current, is 5.44 nm. A square wire 8 nm wide along c, the best of three directions at right angles, would have 13.7 μΩ cm, if its walls scatter every electron diffusely. Wires in other directions may differ: in our two tests on cubic metals, they gave up to 7% more in NiAl, and about twice as much in ReO₃.", "By Drude's formula, the resistivity is scaled from the plasma energy on the Fermi surface's mesh to the converged one. The mean free path isn't scaled, and its change with the mesh isn't given. With an eighth of the points on the mesh for the Fermi surface, the resistivity comes out within 1%, and the wire's differs by 1%. The full mesh's density of states is within 3% of the converged one. The phonons' own mesh wasn't refined. The phonons were calculated directly at none of the wavevectors that would double the primitive cell, so an instability there could be missed."]}, "run_times": {"this_property": ["r²SCAN single point, 2 runs (8 atoms): 5 s (150 k-points) and 33 s (1,200 k-points) on 4 vCPUs (Intel Xeon).", "r²SCAN relaxation (8 atoms, 441 k-points, 5 steps): 12 s on 4 vCPUs (Intel Xeon).", "r²SCAN DFPT electron–phonon coupling with its ground state, Boltzmann resistivity and Eliashberg equations (8 atoms, 9×9×9 k-mesh, 3×3×3 q-mesh, 20×20×20 fine k- and q-mesh): 9.1 min on 60 vCPUs (AMD EPYC).", "Together these used 9.1 vCPU-hours."]}}